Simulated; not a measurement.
{"series": "Capture at the (0/-1) level of defects on a site of Se in zinc-blende ZnSe", "what_changes": "the atom that is put in", "about": "These values are gathered from the members' own records, and the series may have further members that aren't given here. A pair of members is compared in the methods that have both. The methods disagree on it if two put it in opposite orders, each by more than any stated margin, and it's otherwise too close to tell if one is within that margin. Signs are counted likewise. A percentage is null where the mean size is within the margin. Agreement between methods doesn't show that they're right.", "quantities": [{"quantity": "the level above the valence band, in eV", "methods_and_checks": ["DFT, in supercells of 120 to 224 sites, with the screened hybrid HSE06, r²SCAN with 1/ε∞ of exact exchange (DD-r²SCAN), the middle-range hybrid HISS and plain r²SCAN. Each has its own band edges and its own curves, along the line between the two charges' minima. A small v is a vacancy. HSE06's levels passed their lab check, missing 55 measured ones, mostly in Si, Ge and GaN, by 0.13 eV on average (10% of the gap), while HISS's and r²SCAN's failed it. HSE06's differences within a host missed by 0.14 eV, nearly their own mean size, its only three in oxides were about 0.4 eV too shallow, and no gate oxide or silicon nitride was checked."], "members": [{"member": "P_Se", "HSE06": 0.35, "DD-r²SCAN": 0.5, "HISS": 0.53}, {"member": "As_Se", "note": "Its own record has further notes.", "HSE06": 0.57, "DD-r²SCAN": 0.71, "r²SCAN": 0.3}]}, {"quantity": "the mean of the two charges' relaxation energies, in eV", "methods_and_checks": ["DFT, in supercells of 120 to 224 sites, with the screened hybrid HSE06, r²SCAN with 1/ε∞ of exact exchange (DD-r²SCAN), the middle-range hybrid HISS and plain r²SCAN. Each has its own band edges and its own curves, along the line between the two charges' minima. A small v is a vacancy. These missed their lab check: 20 in HSE06, mostly in GaN, were too large by 0.17 eV on average (53% of their mean), as an offset and not a factor, though changes within a host were good to 28%."], "members": [{"member": "P_Se", "note": "HSE06's, DD-r²SCAN's and HISS's rest on an extended curve.", "HSE06": 0.31, "DD-r²SCAN": 0.33, "HISS": 0.51}, {"member": "As_Se", "note": "Its own record has further notes. r²SCAN's rests on an extended curve.", "HSE06": 0.38, "DD-r²SCAN": 0.4, "HISS": 0.51, "r²SCAN": 0.2}]}, {"quantity": "the classical barrier to capturing an electron, in eV, where the level is in the gap and the curves give one under 2.5", "methods_and_checks": ["DFT, in supercells of 120 to 224 sites, with the screened hybrid HSE06, r²SCAN with 1/ε∞ of exact exchange (DD-r²SCAN), the middle-range hybrid HISS and plain r²SCAN. Each has its own band edges and its own curves, along the line between the two charges' minima. A small v is a vacancy. These missed their lab check: half of 16 in HSE06 were 0.12 to 2.3 eV where the measured activation energy is under 0.09, so a high one doesn't show that the real capture is slow."], "members": [{"member": "P_Se"}, {"member": "As_Se", "note": "Its own record has further notes."}]}, {"quantity": "the classical barrier to capturing a hole, in eV, where the level is in the gap and the curves give one under 2.5", "methods_and_checks": ["DFT, in supercells of 120 to 224 sites, with the screened hybrid HSE06, r²SCAN with 1/ε∞ of exact exchange (DD-r²SCAN), the middle-range hybrid HISS and plain r²SCAN. Each has its own band edges and its own curves, along the line between the two charges' minima. A small v is a vacancy. These missed their lab check: half of 16 in HSE06 were 0.12 to 2.3 eV where the measured activation energy is under 0.09, so a high one doesn't show that the real capture is slow."], "members": [{"member": "P_Se", "note": "HSE06's, DD-r²SCAN's, HISS's and r²SCAN's rest on an extended curve.", "HSE06": 0.01, "HISS": 0.02, "r²SCAN": 0.03}, {"member": "As_Se", "note": "Its own record has further notes. HSE06's, DD-r²SCAN's, HISS's and r²SCAN's rest on an extended curve.", "HSE06": 0.08, "r²SCAN": 0.03}]}]}